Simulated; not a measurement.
{"fragment": "Ru(acac)3", "formula": "RuC15H21O6", "covered_by": "H*, 12 in the cell, or 7.5 a nm²", "abbreviations": {"acac": "acetylacetonate, C5H7O2"}, "face": "Ru(0001)", "about": "Part of a network of reactions for the thermal atomic layer deposition of Ru on itself. The slab was cut from the crystal at rev-vdW-DF2's lattice (a = 2.711, c = 4.276 Å), and is 6.4 Å thick, with its lowest 50% of atoms held. In rev-vdW-DF2's tests of this slab with Cl, CO and an adatom, a finer k-mesh than the energies' moved an energy of adsorption by up to 0.01 eV (0.5%), a wider cell (where the site was the same) by 0.01 eV (0.6%), and more held layers by 0.07 eV (3.3%), where the percentages are of those energies' mean size.", "method": "Plane-wave PAW DFT in our DFT code. rev-vdW-DF2 made the structures and vibrations, from starts that learned potentials proposed, and r²SCAN+rVV10, optB88-vdW and RPBE are single points on those structures. optB88-vdW is close kin to rev-vdW-DF2, so their agreement shows little. RPBE has no dispersion, so it binds large fragments too weakly, to the slab and to each other. A star marks what is adsorbed. Energies are electronic, with no zero-point energy unless they say so. PET-MAD ran with D3 dispersion. The slab is Ru100, with its lowest 50 atoms held, in a cell of 1.59 nm² by 30 Å, with a dipole correction. Its k-mesh is 2×2 shifted for structures and 3×3 shifted for energies, which are extrapolated from a Gaussian smearing of 0.2 eV. Each energy had a search for lower electronic states. rev-vdW-DF2's also tested for a magnet, and the other methods have spin only where it found one. In a bond or a structure the slab's atoms are marked (s) and the layer's (l), and z is from the slab's highest atom under the layer alone. Atoms count as bonded within 1.22 times the sum of their covalent radii plus 0.1 Å, and hollows of different stacking aren't told apart. Wavenumbers are with the slab held still, so by the reduced mass the stretch of a bond to one of its atoms is too low, by up to about half where that atom is much the lighter. The layer is held still too, so the stretch of a heavy atom's bond to one of its light atoms can be several times too low. The layer's copies are spectators, and whatever the equation names is added to them. Every structure has that same count, which stay whole on the slab but are arranged anew, and its energy is taken against the layer alone, as its own search arranged it, which needn't be the lowest way. What is added can squeeze the spectators into the rest of a small cell, which can cost more than on a wide face at this coverage. Only a metal atom that is added, bare or in a complex, may bond to spectators, and not if one of its ligands is their like. Any other bond to one counts as another species, and so as another step. Whether such a layer would form, or last at a process's temperature, isn't tested here.", "the_layer_alone_in_rev-vdW-DF2": {"copies_by_their_bonds": {"H to 3 Ru": 12}}, "known_errors": ["Against 9 binding energies of H, O and small molecules on Ru, Rh and Ir, derived from measurements, the mean absolute error was 0.33 eV (29% of the mean size) in rev-vdW-DF2, 0.49 (43%) in r²SCAN+rVV10, 0.33 (29%) in optB88-vdW and 0.29 (25%) in RPBE. In rev-vdW-DF2, all of them were too strong. RPBE's error is mostly that of NH₃ and two alkanes, which it binds too weakly or not at all. In rev-vdW-DF2, 7 differences between them of over 0.2 eV (0.61 on average) were 25% off, and 100% had the right sign. So rev-vdW-DF2 missed our pass mark (0.2 eV and 25%, with differences under 50% off and 85% right in sign). Trends between faces are barely tested. No measured case had a halogen, a precursor or a large ligand, or was on Mo or a compound.", "In all 26 whole reactions that were checked against tabulated enthalpies (of metal halides, carbonyls and RuO₄), all four methods put the way from the gaseous precursor to the film too far uphill, by a mean 1.6 to 1.9 eV a molecule (47% to 57% of the mean size). Their spread doesn't show this error, and how it's shared among the steps is unknown.", "That check is of clean faces. Among spectators only two values were checked, water's binding among O on Ru and CO's barrier to burning among O on Rh (with 0.44 of a layer, against the measured 0.5), and the mean absolute error was 0.18 eV (20% of the mean size) in rev-vdW-DF2, 0.33 (37%) in r²SCAN+rVV10, 0.18 (21%) in optB88-vdW and 0.27 (30%) in RPBE. These are too few for a pass.", "A lower arrangement may exist. A fragment that is no step's reactant has seldom had such a start.", "Of 161 random states and tops on covered faces, a search twice as long from another seed found one lower by over 0.1 eV for 29 (18%), by 1.12 eV at most, and only a higher one for 25. It found one for 1 of the 2 that had none.", "In 14 random cases with no spin in the narrower cells, VASP's r²SCAN+rVV10 gave the saddles' heights over their two ends within 0.008 eV of this program's on average (1.0% of their mean size), and 0.04 eV at worst."], "search": "The learned potential PET-MAD relaxed 56 starts, and then 32 changes to the lowest. The starts brought the free molecule down onto the layer or into a hole in it, or took its poses from the clean face, so a lower form may lie behind a barrier. Another learned potential relaxed the lowest again. DFT relaxed 5 of the proposed structures.", "reaction": "Ru(acac)3(g) → Ru(acac)3*", "its_energy_eV": {"covered": {"rev-vdW-DF2": -2.79, "r²SCAN+rVV10": -3.33, "optB88-vdW": -2.77, "RPBE": 1.55, "range": "4.88 eV, 187% of their mean size (0.56 eV without RPBE)", "signs": "differ, but only by RPBE's"}, "clean": {"rev-vdW-DF2": -3.3, "r²SCAN+rVV10": -3.88, "optB88-vdW": -3.23, "RPBE": 1.01}}, "rise_from_the_clean_face_eV": {"rev-vdW-DF2": 0.51, "r²SCAN+rVV10": 0.55, "optB88-vdW": 0.46, "RPBE": 0.53, "range": "0.09 eV, 18% of their mean size (0.09 eV without RPBE)", "signs": "agree"}, "in_rev-vdW-DF2": {"bonded": "C to 1 Ru (×5); O to 1 Ru (×3)", "bonded_on_the_clean_face": "Ru to 1 Ru; C to 1 Ru (×5); O to 1 Ru (×3)", "bonds_to_the_slab_Å": {"C6–Ru(s)": [2.21], "O7–Ru(s)": [2.07], "C8–Ru(s)": [2.25], "C10–Ru(s)": [2.27], "O15–Ru(s)": [2.06], "C34–Ru(s)": [2.21], "O35–Ru(s)": [2.0], "C36–Ru(s)": [2.24]}, "own_bonds_Å": {"C2–C6": 1.51, "Ru1–O7": 2.05, "C6–O7": 1.39, "C6–C8": 1.44, "C8–C10": 1.47, "C10–C11": 1.52, "Ru1–O15": 2.11, "C10–O15": 1.41, "C16–C20": 1.5, "Ru1–O21": 2.03, "C20–O21": 1.28, "C20–C22": 1.41, "C22–C24": 1.4, "C24–C25": 1.51, "Ru1–O29": 2.0, "C24–O29": 1.29, "C30–C34": 1.52, "Ru1–O35": 2.11, "C34–O35": 1.41, "C34–C36": 1.49, "C36–C38": 1.45, "C38–C39": 1.5, "Ru1–O43": 2.04, "C38–O43": 1.27}, "bader_charge_e": -1.08, "bader_charges_e": {"Ru1": 1.45, "C2": 0.02, "C6": 0.42, "O7": -1.0, "C8": -0.11, "C10": 0.38, "C11": 0.03, "O15": -0.99, "C16": 0.02, "C20": 0.76, "O21": -1.06, "C22": -0.05, "C24": 0.7, "C25": 0.02, "O29": -1.05, "C30": 0.03, "C34": 0.37, "O35": -0.97, "C36": -0.15, "C38": 0.78, "C39": 0.01, "O43": -1.08}, "work_function_eV": {"the_layer_alone": 5.31, "with_it": 3.9}, "wavenumbers_cm-1": "21 48 53 65 75 83 88 90 98 110 112 121 168 173 175 187 191 204 218 228 236 242 244 250 251 259 268 270 277 279 301 305 314 372 383 389 412 420 431 446 450 462 505 534 547 554 572 581 606 608 643 649 660 672 763 779 796 802 816 855 917 923 929 938 946 981 986 996 1001 1002 1005 1011 1013 1015 1019 1031 1055 1123 1149 1173 1180 1182 1227 1262 1327 1337 1338 1343 1343 1346 1349 1375 1381 1392 1405 1412 1414 1417 1419 1420 1422 1424 1426 1428 1447 1479 1503 1531 2834 2897 2906 2927 2930 2939 2948 2949 2990 2998 3002 3003 3004 3005 3021 3026 3027 3036 3048 3050 3112", "to_the_nearest_spectators_Å": ["H37–H(l) 2.41", "H14–H(l) 2.47", "H31–H(l) 2.60"], "structure_Å": "Ru1 0.00 0.00 2.78; C2 4.04 0.34 2.80; H3 3.76 0.11 3.84; H4 4.83 1.10 2.77; H5 4.44 -0.60 2.37; C6 2.80 0.80 2.06; O7 1.88 -0.24 1.99; C8 2.44 2.19 2.13; H9 3.23 2.82 2.56; C10 1.12 2.83 2.11; C11 0.85 3.88 3.17; H12 1.69 4.60 3.23; H13 0.73 3.40 4.15; H14 -0.07 4.44 2.94; O15 0.02 1.95 1.97; C16 -3.14 1.49 5.32; H17 -3.80 0.61 5.24; H18 -3.54 2.25 4.62; H19 -3.17 1.89 6.34; C20 -1.75 1.12 4.89; O21 -1.69 0.49 3.78; C22 -0.64 1.46 5.70; H23 -0.85 1.92 6.66; C24 0.69 1.22 5.37; C25 1.79 1.56 6.34; H26 2.33 0.64 6.62; H27 1.40 2.04 7.25; H28 2.52 2.24 5.86; O29 1.13 0.74 4.25; C30 -2.83 -2.68 3.19; H31 -3.74 -2.09 3.03; H32 -2.36 -2.35 4.14; H33 -3.10 -3.74 3.27; C34 -1.84 -2.47 2.05; O35 -1.58 -1.09 1.90; C36 -0.60 -3.30 2.11; H37 -0.83 -4.37 2.22; C38 0.41 -2.94 3.08; C39 1.36 -3.98 3.59; H40 2.40 -3.60 3.54; H41 1.29 -4.92 3.03; H42 1.14 -4.18 4.66; O43 0.50 -1.79 3.62; Ru(s) 2.91 1.60 0.01; Ru(s) 1.52 -0.72 0.00; Ru(s) 1.43 3.85 0.10; Ru(s) 0.07 1.64 -0.07; Ru(s) -2.56 -3.04 0.04; Ru(s) -1.26 -0.74 -0.04; Ru(s) 0.13 -3.13 0.00; H(l) 0.14 -6.25 1.05; H(l) -1.23 5.52 1.05; H(l) -5.32 -1.52 1.05"}, "run_times": ["a search for a fragment's layers with the learned potential PET-MAD (138 atoms): 2,236 s on 16 vCPUs (AMD EPYC).", "anneals by molecular dynamics, and relaxations with a learned potential, and not DFT (112 atoms): 96 s on one shared H100.", "relaxations with a learned potential, and not DFT, 2 runs (112 to 155 atoms): 1 to 2 s each on one shared H100.", "rev-vdW-DF2 relaxation of a slab in our DFT code, 8 runs (112 to 155 atoms): 59 to 6,186 s each on 16 vCPUs (AMD EPYC, Intel Xeon).", "rev-vdW-DF2 single point on a slab in our DFT code, with a search for lower electronic states, 3 runs (112 atoms): 316 to 2,605 s each on 16 vCPUs (AMD EPYC, Intel Xeon).", "a search for a fragment's poses with the learned potential PET-MAD (143 atoms): 813 s on 16 vCPUs (AMD EPYC).", "a search for a fragment's poses among spectators with the learned potential PET-MAD (155 atoms): 1,018 s on 16 vCPUs (Intel Xeon).", "a run of our DFT code that needed more memory, 3 runs (155 atoms): 985 to 4,046 s each on 16 vCPUs (Intel Xeon).", "rev-vdW-DF2 relaxation of a slab in our DFT code, 2 runs (155 atoms): 3,663 to 9,952 s each on 32 vCPUs (Intel Xeon).", "r²SCAN+rVV10 single point on a slab in our DFT code, with a search for lower electronic states, 2 runs (112 to 155 atoms): 846 to 1,609 s each on 16 vCPUs (Intel Xeon).", "optB88-vdW single point on a slab in our DFT code, with a search for lower electronic states, 2 runs (112 to 155 atoms): 131 to 502 s each on 16 vCPUs (Intel Xeon).", "RPBE single point on a slab in our DFT code, with a search for lower electronic states, 2 runs (112 to 155 atoms): 126 to 193 s each on 16 vCPUs (AMD EPYC, Intel Xeon).", "rev-vdW-DF2 single point on a slab in our DFT code, with a search for lower electronic states (155 atoms): 1,239 s on 32 vCPUs (Intel Xeon).", "rev-vdW-DF2 force constants of an adsorbate by finite differences in our DFT code, 8 runs (155 atoms): 1,516 to 7,401 s each on 16 vCPUs (AMD EPYC, Intel Xeon)."]}